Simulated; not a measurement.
{"formula": "Cs2ZnGe3Te8", "space_group": "P2_12_12_1", "property": "relaxed structure and ground state", "method": {"name": "vdW-DF2", "program": "VASP 6.6.1", "in_general": "The crystal is relaxed with density functional theory in VASP, a plane-wave PAW code, using vdW-DF2, a nonlocal van der Waals functional, with spin. DFT starts from a learned potential's guess (PET-MAD or PET-OMat) where that lies near the starting structure, and from the starting structure too where the guess goes far. A few collinear magnetic orders are tried wherever a moment survives, and the relaxation keeps the starting symmetry unless such an order lowers it. All this is at 0 K, for perfectly ordered crystals, without zero-point energy, spin–orbit coupling or a Hubbard U. VASP gives the energies, forces and stresses, and our own optimiser moves the atoms and the cell, with the stress corrected for the finite cutoff.", "caveats": ["Spin–orbit coupling, which is left out, may narrow or close this gap. In our tests on 257 tellurides, pooled over methods from PBE and r²SCAN to hybrids and G₀W₀, it took 0.2 eV off the gap in the median, and up to 0.6."]}, "structure": {"cell": {"a": 8.505, "b": 13.851, "c": 19.709}, "sites": [["Cs", "4a", 0.2485, 0.1147, 0.451], ["Cs", "4a", 0.228, 0.8135, 0.3483], ["Zn", "4a", 0.0153, 0.0003, 0.1556], ["Ge", "4a", 0.0065, 0.5116, 0.8495], ["Ge", "4a", 0.2242, 0.5688, 0.5203], ["Ge", "4a", 0.2461, 0.5605, 0.1751], ["Te", "4a", 0.002, 0.8847, 0.5422], ["Te", "4a", 0.0058, 0.8803, 0.7557], ["Te", "4a", 0.0283, 0.1131, 0.2722], ["Te", "4a", 0.0365, 0.1227, 0.0446], ["Te", "4a", 0.2313, 0.373, 0.5445], ["Te", "4a", 0.2376, 0.3747, 0.3425], ["Te", "4a", 0.2399, 0.132, 0.6528], ["Te", "4a", 0.2663, 0.3658, 0.1518]], "relaxed_in": "vdW-DF2", "starting_structure": "a measured one from the Crystallography Open Database", "before_relaxation": {"space_group": "P2_12_12_1", "cell": {"a": 8.134, "b": 13.114, "c": 18.826}, "sites": [["Cs", "4a", 0.2474, 0.1158, 0.4498], ["Cs", "4a", 0.2467, 0.8198, 0.3487], ["Zn", "4a", 0.0118, 0.0002, 0.1543], ["Ge", "4a", 0.004, 0.5141, 0.847], ["Ge", "4a", 0.2366, 0.57, 0.517], ["Ge", "4a", 0.2428, 0.5558, 0.1761], ["Te", "4a", 0.0087, 0.8841, 0.5472], ["Te", "4a", 0.0134, 0.8905, 0.7621], ["Te", "4a", 0.0201, 0.1203, 0.268], ["Te", "4a", 0.0296, 0.1245, 0.0426], ["Te", "4a", 0.2394, 0.3754, 0.5457], ["Te", "4a", 0.2402, 0.3736, 0.3427], ["Te", "4a", 0.2434, 0.1342, 0.6518], ["Te", "4a", 0.2457, 0.3614, 0.1473]]}}, "values": {"volume_Å3_per_atom": 41.46, "density_g_per_cm3": 4.49, "formation_energy_eV_per_atom": -0.443, "band_gap_eV": 0.29, "least_direct_gap_eV": 0.3, "magnetic_order": "none"}, "measured": ["Measured at an unlisted temperature: a = 8.134 Å, b = 13.114 Å and c = 18.826 Å (Morris et al., Chemistry of Materials, 2013; COD 4001808). The relaxed volume is 15.6% larger. In the measured cell, the relaxed fractional coordinates put every atom within 0.20 Å of its measured place."], "notes_on_the_results": {"notes": ["Relaxed Cs₂ZnGe₃Te₈: space group P2_12_12_1, 56 atoms in the primitive cell, 41.46 Å³ per atom, 4.49 g/cm³", "Neighbours: Cs1 has 9 Te at 3.98 to 4.40 Å. Cs2 has 9 Te at 3.94 to 4.45 Å [1 more Te at 4.73 Å]. Zn has 4 Te (3 at 2.77 and 1 at 2.78 Å) [ZnTe₄ tetrahedron, angles 100 to 116°]. Ge1, Ge2 and Ge3 have 4 Te at 2.66 to 2.77 Å [GeTe₄ tetrahedron, angles 99 to 116°]. Te1 and Te5 have 2 Ge at 2.74 to 2.77 Å (80 to 100° apart) and 3 Cs at 4.03 to 4.40 Å. Te2 and Te8 have 2 Ge at 2.72 to 2.76 Å (81 to 98° apart) and 2 Cs at 4.12 to 4.38 Å. Te3 and Te7 have 1 Ge at 2.66 to 2.68 Å, 1 Zn at 2.77 to 2.78 Å (Ge–Te–Zn 98 to 100°) and 2 Cs at 3.94 to 4.25 Å. Te4 has 1 Ge at 2.67 Å, 1 Zn at 2.77 Å (Ge–Te–Zn 99°) and 3 Cs (1 at 4.06, 1 at 4.19 and 1 at 4.45 Å). Te6 has 1 Ge at 2.69 Å, 1 Zn at 2.77 Å (Ge–Te–Zn 105°) and 1 Cs at 4.19 Å. The shortest Ge–Ge distance is 3.55 Å.", "Formation energy: −0.443 eV per atom, from bcc Cs (space group Im-3m), hcp Zn (space group P6_3/mmc), Ge (space group Fd-3m) and trigonal Te (space group P3_121).", "Magnetism: no moments survive from a start with parallel spins.", "Band gap (vdW-DF2): 0.29 eV, indirect, from Γ to a point near k = (0, 0.26, 0). At their nearest, the two edges' k-points lie 0.12 Å⁻¹ apart. The least direct gap is 0.30 eV, at a point near k = (0, 0.2, 0). Spin–orbit coupling, which is left out, may narrow or close this gap. In our tests on 257 tellurides, pooled over methods from PBE and r²SCAN to hybrids and G₀W₀, it took 0.2 eV off the gap in the median, and up to 0.6. Here k is in the reciprocal axes of the conventional cell."]}, "run_times": {"this_calculation": ["The learned potential PET-MAD, first guess at the structure, which DFT may not use (56 atoms): 23 s on 4 vCPUs (AMD EPYC).", "VASP, vdW-DF2 single point, 2 runs (56 atoms): 9.6 min (4 k-points, spin-polarised, light settings) and 26 min (16 k-points) on 32 vCPUs (AMD EPYC).", "The learned potential PET-OMat, finite-difference Hessian to precondition DFT's relaxation, 2 runs (56 atoms): 12 to 25 s each on 4 vCPUs.", "VASP, vdW-DF2 relaxation, 2 runs (56 atoms): 55 min (12 k-points, 4 steps) and 89 min (6 k-points, 10 steps) on 32 vCPUs (AMD EPYC).", "VASP, vdW-DF2 single point with band energies (56 atoms, 12 k-points, bands at 53 k-points): 87 min on 32 vCPUs (Intel Xeon).", "Together these used 142 vCPU-hours."]}}